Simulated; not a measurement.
{"formula": "C4H6ClLiO6", "space_group": "P-1", "property": "refractive index and optical absorption", "method": {"name": "r²SCAN+rVV10 by independent particles, moved to HSE06's gap, without excitons, local fields, phonons or spin–orbit coupling", "program": "dft", "known_error": "In our tests on 54 crystals with direct gaps over 1.2 eV, it missed the refractive index measured below the gap by 3% on average, while Abbe numbers were about a quarter too high, and absorption near the edge was often only half the measured."}, "notes": ["Local fields would lower the index and the absorption most for light polarised perpendicular to its chains.", "The onsets share the error of HSE06's gap. In our tests on 19 crystals other than halides to which it gave over 6 eV, HSE06 missed the measured gap, mostly an edge of absorption, by 0.65 eV on average, and was usually too narrow.", "Coordinates of k are in the reciprocal axes of the conventional cell.", "The remaining notes are on the crystal's structure and ground state.", "The gap in r²SCAN+rVV10 is typically 20 to 30% too narrow, by our tests."], "values": {"refractive_index_at_long_wavelengths": 1.56, "electronic_permittivity": 2.43, "refractive_index_at_589_nm": 1.57, "refractive_index_at_589_nm_by_polarisation": {"at 54° from b": 1.53, "at 40° from b": 1.56, "at 17° from c": 1.62}, "birefringence_at_long_wavelengths": 0.084, "birefringence_at_589_nm": 0.088, "abbe_number": 73, "onset_of_direct_absorption_at_1_per_μm_eV": 7.15, "onset_above_band_gap_eV": 0.07, "onset_of_direct_absorption_at_10_per_μm_eV": 7.63, "direct_absorption_at_589_nm_per_μm": 0, "efficiency_of_an_ideal_solar_cell_0.5_μm_thick_by_direct_absorption_percent": 0.0}, "structure": {"cell": {"a": 4.95, "b": 7.868, "c": 9.58, "alpha": 88.69, "beta": 81.65, "gamma": 73.31}, "sites": [["Li", "2i", 0.0702, 0.1236, 0.4063], ["H", "2i", -0.0015, 0.2229, 0.0316], ["H", "2i", 0.0212, 0.4683, 0.8745], ["H", "2i", 0.1891, 0.3955, 0.6252], ["H", "2i", 0.3311, 0.0861, 0.9445], ["H", "2i", 0.3895, 0.3788, 0.8855], ["H", "2i", 0.4621, 0.209, 0.6644], ["C", "2i", 0.0572, 0.171, 0.706], ["C", "2i", 0.1394, 0.1927, 0.9319], ["C", "2i", 0.2039, 0.3504, 0.8544], ["C", "2i", 0.2441, 0.2903, 0.7007], ["O", "2i", 0.0108, 0.8781, 0.1643], ["O", "2i", 0.0303, 0.8844, 0.3926], ["O", "2i", 0.1848, 0.7171, 0.7022], ["O", "2i", 0.3371, 0.4606, 0.3497], ["O", "2i", 0.4485, 0.1468, 0.3584], ["O", "2i", 0.4919, 0.2879, 0.1383], ["Cl", "2i", 0.4806, 0.7026, 0.7151]], "relaxed_in": "r²SCAN+rVV10", "starting_structure": "a measured one from the Crystallography Open Database"}, "ground_state": {"method": "r²SCAN+rVV10", "program": "dft", "energy_above_hull_meV_per_atom": 595, "magnetic_order": "none"}, "notes_on_the_results": {"notes": ["Every transition is moved up by 1.39 eV, which makes the least direct gap 7.10 eV, as in HSE06. The band gap in HSE06 is 7.08 eV, and without phonons nothing is absorbed between the two.", "The transition across r²SCAN+rVV10's least direct gap, at the zone-boundary point k = (0.5, 0.5, 0.5), is weak: its Kane energy 2|p|²/m is 0.02 eV, as a mean over polarisations. That is summed over the 2 transitions within about 0.03 eV of the lowest. The first transition at that point whose mean Kane energy is 1 eV or more lies 0.82 eV higher.", "Some polarisation reaches 1 per μm at 7.12 eV, and at 7.22 eV all of them do, a spread of 0.10 eV. The first polarisation lies at 52° from c and the last at 37° from b, 73° apart.", "Up to 14 eV, the mean ε₂, smoothed, has peaks of 1.1 at 7.9 eV, 2.5 at 10.3 eV, 2.2 at 10.9 eV and 3.2 at 12.7 eV."]}, "run_times": {"this_property": ["HSE06 single point with band energies (36 atoms, 16 k-points, bands at 6 k-points): 33 s on 16 vCPUs (AMD EPYC).", "r²SCAN+rVV10 single point with independent-particle optics, 2 runs (36 atoms, 60 k-points): 21 s (1 k-point for the optics, 63 empty bands) and 3.4 min (92 empty bands) on 16 vCPUs (AMD EPYC).", "Together these used 68 vCPU-minutes."]}}